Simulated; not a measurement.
{"formula": "SrMoF6", "space_group": "P312", "property": "relaxed structure and formation energy", "method": {"name": "r²SCAN+U (U = 2.7 eV on Mo)", "program": "dft", "known_error": "On oxides and halides with a U in our tests, it missed measured formation enthalpies by 0.03 eV per atom and volumes by 1% on average. Its competing phases and elements may have used any of our builds. Put on one zero, their energies agreed within 0.13 meV per atom in nine of ten, but about one magnetic run in fifty ended in another state."}, "notes": ["A learned potential took the relaxation's first steps, and DFT finished it. No distortion of lower symmetry was looked for, except any that an order of spins or orbitals brings, so the crystal may be unstable against one.", "The energies of the metals with a U, and of O₂, F₂ and Cl₂, each have a shift that is fitted to measured formation enthalpies.", "In our tests on fluorides of Cr and Co, the method favoured the metal's higher valence by about 0.2 eV per metal atom, which bears on the energy above the hull.", "The formation energy is relative to fcc Sr (ferromagnetic in r²SCAN, unlike the real metal; the moments lower that metal by about 8 meV per Sr atom), Mo's fitted energy and F₂'s fitted energy.", "The gap in r²SCAN+U may be too narrow, but a U on Mo or W can also open a gap in a crystal that is really a metal.", "r²SCAN+U can choose the wrong magnetic order, or give one to a crystal that really has none."], "caution": "Some of these results are doubtful; see the notes after them.", "values": {"formation_energy_eV_per_atom": -3.306, "energy_above_hull_meV_per_atom": 17, "band_gap_eV": 1.93, "gap_is_direct": true, "least_direct_gap_eV": 1.93, "density_g_per_cm3": 3.66, "volume_Å3_per_atom": 16.88, "magnetic_order": "ferromagnetic", "kind_of_order_is_decided_in_this_method": false, "net_moment_μB_per_formula_unit": 2.0, "dimensions_of_bonding": 3, "is_polar": false, "nearest_neighbours_Å": {"Mo–F": 1.97, "Sr–F": 2.43}, "neighbours": {"Sr": "6 F at 2.43 Å [SrF₆ octahedron, angles 86 to 101°]", "Mo": "6 F at 1.97 Å [MoF₆ octahedron, angles 87 to 94°]", "F": "1 Mo at 1.97 Å and 1 Sr at 2.43 Å"}, "lowest_mixture_of_other_formulas": [{"formula": "SrMoF7", "space_group": "P2_1", "share_of_atoms": 0.562, "formation_energy_eV_per_atom": -3.216, "structure_is_by_analogy": true}, {"formula": "MoF3", "space_group": "R-3c", "share_of_atoms": 0.25, "formation_energy_eV_per_atom": -2.795, "structure_is_from": "the Materials Project"}, {"formula": "SrF2", "space_group": "Fm-3m", "share_of_atoms": 0.188, "formation_energy_eV_per_atom": -4.254, "structure_is_from": "the Materials Project"}], "energy_above_that_mixture_meV_per_atom": -1}, "structure": {"cell": {"a": 5.389, "c": 5.37}, "sites": [["Sr", "1a", 0, 0, 0], ["Mo", "1d", "1/3", "2/3", 0.5], ["F", "6l", 0.0452, 0.3754, 0.2775]], "relaxed_in": "r²SCAN+U (U = 2.7 eV on Mo)", "before_relaxation": {"source": "a calculated one from the Alexandria database", "space_group": "P312", "cell": {"a": 5.518, "c": 5.406}, "sites": [["Sr", "1a", 0, 0, 0], ["Mo", "1d", "1/3", "2/3", 0.5], ["F", "6l", 0.0481, 0.3746, 0.2752]]}}, "notes_on_the_results": {"notes": ["The hull is built from a list of measured and predicted phases of these elements, in the same method. Most of those were relaxed by a learned potential and then loosely by DFT, which in a few left the potential's cell as it was. Where a further search of such a phase's structure and magnetic order ended lower and lowers the hull, that result counts.", "Another state ties with parallel spins, which are shown by convention.", "The lowest orders that were compared lie within 1 meV per magnetic atom of each other, so in this method the crystal would order only below about 10 K, if at all, unless other pairs of spins couple more strongly.", "Through its 6 F, Sr shares corners with 6 Mo. Through its 6 F, Mo shares corners with 6 Sr.", "The crystal lies 17 meV per atom above another structure of this formula, one built by analogy with a form of SrCrF₆, in space group P-1. That structure has a formation energy of −3.323 eV per atom and 13.1 Å³ per atom, and is listed with 8 atoms in its primitive cell. On its own mesh of k-points, that structure's gap is 2.1 eV in r²SCAN+U (a full calculation may find another magnetic order, and a gap that differs by about 1 eV).", "The magnetic order is undecided, since the lowest states are too close to rank with confidence.", "The gap depends on the order: in r²SCAN+U and on the same k-points, another state, with opposed spins and no net moment, has a gap that is 0.11 eV wider.", "Occupations of the d shells' natural orbitals, out of 1 for each spin, with U = 2.7 eV on Mo: Mo, majority 0.97 × 2, 0.29 × 2, 0.22 and minority 0.27 × 2, 0.18, 0.14 × 2.", "The electrons with a U may settle in several states, and this is the lowest that a search found in this cell.", "The band gap is direct, at M. Both edges of the gap belong to the majority spin. The conduction bands are as low at Γ, to within 0.01 eV."]}, "run_times": {"relaxation_and_ground_state": ["The learned potential PET-MAD, first guess at the structure, which DFT may not use (8 atoms): 12 s on 4 vCPUs (AMD EPYC).", "r²SCAN+U single point, 9 runs (spin-polarised): from 6 s (8 atoms, 4×4×4 k-mesh, light settings) to 19 s (8 atoms, 392 k-points) on 4 vCPUs (AMD EPYC), summing to 1.9 min.", "r²SCAN+U single point (16 atoms, 196 k-points, spin-polarised): 13 s on 16 vCPUs (AMD EPYC).", "r²SCAN+U search for the lowest filling of the orbitals, 2 runs (8 atoms, 3×3×3 k-mesh, spin-polarised, light settings): 6 to 23 s each on 4 vCPUs (AMD EPYC).", "r²SCAN+U relaxation (8 atoms, 81 k-points, spin-polarised, 6 steps): 21 s on 4 vCPUs (AMD EPYC).", "r²SCAN+U single point (8 atoms, 4×4×4 k-mesh, light settings): 7 s on 4 vCPUs (AMD EPYC).", "r²SCAN+U single point with band energies (8 atoms, 392 k-points, bands at 68 k-points, spin-polarised): 15 s on 16 vCPUs (AMD EPYC).", "r²SCAN+U single point with band energies (8 atoms, 392 k-points, bands at 15 k-points, spin-polarised): 18 s on 4 vCPUs (AMD EPYC).", "Together these used 21 vCPU-minutes."]}}